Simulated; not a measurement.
{"formula": "AgAl2Te3Br", "space_group": "Cm", "property": "effective masses", "method": {"name": "r²SCAN+rVV10 without spin–orbit coupling or phonons, as the bare bands' conductivity masses, averaged over each edge's carriers at 300 K", "program": "The DFT code and BoltzTraP2 26.3.1", "known_error": "In our tests against HSE06 with spin–orbit coupling, r²SCAN's mean masses were 8% off for the electrons of 12 semiconductors and 13% off for the holes of nine, which were mostly too light."}, "notes": ["A carrier's mass is the harmonic mean over directions.", "The distance to the next band is the least at one k-point, among the states within 0.1 eV of the edge.", "Spin–orbit coupling on its heavy atoms can change the masses markedly.", "Coordinates of k are in the reciprocal axes of the conventional cell.", "The remaining notes are on the crystal's structure and ground state.", "r²SCAN+rVV10 puts Cu's and Ag's filled d levels too high, so such a compound's gap is typically 0.6 to 1.1 eV too narrow, and can close."], "values": {"electron_mass_mₑ": 0.39, "electron_masses_by_direction_mₑ": {"along b": 0.16, "at 7° from c": 0.91, "at 7° from the normal to the bc plane": 2.7}, "electron_density_of_states_mass_mₑ": 0.79, "effective_density_of_conduction_states_at_300_K_per_cm3": 1.8e+19, "conduction_bottom_at": "Γ", "distance_to_the_next_conduction_band_eV": 0.18, "hole_mass_mₑ": 0.64, "hole_masses_by_direction_mₑ": {"along b": 0.25, "at 5° from c": 1.4, "at 5° from the normal to the bc plane": 13}, "hole_density_of_states_mass_mₑ": 1.5, "effective_density_of_valence_states_at_300_K_per_cm3": 4.4e+19, "valence_top_at": "zone-boundary point k = (1, 0, 0)", "distance_to_the_next_valence_band_eV": 0.57}, "structure": {"cell": {"a": 13.928, "b": 4.198, "c": 7.785, "beta": 100.01}, "sites": [["Ag", "2a", 0, 0, 0], ["Al", "2a", 0.2434, 0, 0.7239], ["Al", "2a", 0.4888, 0, 0.4761], ["Te", "2a", 0.4329, 0, 0.779], ["Te", "2a", 0.6824, 0, 0.5236], ["Te", "2a", 0.9216, 0, 0.294], ["Br", "2a", 0.2007, 0, 0.9993]], "relaxed_in": "r²SCAN+rVV10", "starting_structure": "a calculated one, made by putting other elements into a structure from the Materials Project or the Crystallography Open Database and relaxing it with the learned potential PET-OMat"}, "ground_state": {"method": "r²SCAN+rVV10", "program": "dft", "energy_above_hull_meV_per_atom": 43, "magnetic_order": "none"}, "run_times": {"this_property": ["r²SCAN+rVV10 single point with band energies (7 atoms, 48 k-points, bands at 69 k-points): 24 s on 4 vCPUs (Intel Xeon).", "r²SCAN+rVV10 single point with band energies, 4 runs (7 atoms, 48 k-points): from 14 s (bands at 200 k-points) to 37 s (bands at 320 k-points) on 16 vCPUs (Intel Xeon), summing to 88 s.", "BoltzTraP2, band interpolation and Boltzmann transport (7 atoms, 4 bands, 501 irreducible k-points): 5 s on 4 vCPUs (AMD EPYC).", "Together these used 25 vCPU-minutes."]}}